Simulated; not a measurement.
{"material": "amorphous Si₀.₈Sc₀.₂O₁.₆₃N₀.₁₈ on monolayer WSe₂", "family": "amorphous insulators on monolayer channels", "design": {"channel": "WSe2", "host": "Si", "guest": "Sc", "share": 0.2, "nitrogen": 0.1}, "what": "one periodic stack of amorphous Si₀.₈Sc₀.₂O₁.₆₃N₀.₁₈ and monolayer WSe₂, with two interfaces", "formula": "Sc10W12H8N10O84Se24Si40", "method": "A stack is periodic, with one perfect trigonal prismatic sheet of 12 formula units between the two faces of a film of the insulator. The film was melted and quenched alone by the learned potential PET-MAD, with every mass set to 25 u, and four hydrogens on each face, which extra anions balance (two H₂O in an oxide). Restraints kept it within 21 Å, the anions apart, and each hydrogen on an anion near its face. That potential, with D3's dispersion, laid the sheet on the film and set the stack's height. Then r²SCAN+rVV10 relaxed its atoms for up to about eight steps at Γ, and r²SCAN at one other k-point lined up the sheet and the film's middle by the potentials at their atoms. The insulator's edges are medians over 6 cells of the glass alone, which PET-MAD quenched and r²SCAN relaxed. They are from PBE0 with 1/ε∞ of exact exchange, in one snapshot of PET-MAD's zero-point and 300 K vibrations. The sheet is cut from the 2H crystal, as r²SCAN+rVV10 relaxes that. Its edges are the free sheet's in HSE06, each moved as spin–orbit coupling moves r²SCAN's. The code is our DFT code, but for the crystal, the spin–orbit shifts and the glass's ε∞, which are VASP's.", "check_against_measurements": {"summary": "This method failed its check, against 20 barriers for holes by photoemission on MoS₂ and WS₂ of one or more layers. A change of insulator was 1.31 eV off (root mean square), where 0.5 was allowed and predicting no change gives 1.28. The values were 1.0 eV off, and the worst, one each of TiO₂ and ZnO, 2.5 eV. Three changes of channel on silica were 0.95 eV off, against 0.57. Six conduction edges by internal photoemission were from 0.4 eV too low to 1.4 eV too high. These figures are from before hydrogen was tethered to the anions in the melt. The channel's gap, which the barrier for electrons subtracts, is unchecked, as are the density, the permittivity and the bonds.", "properties": {}}, "caveats": ["The barriers rest on the dipoles of the film's faces, which the potential and the assumed amount of hydrogen set, and the standard errors leave that out. The potential feels no long-range field, and nothing keeps a film unpolarised. So a stack's barriers are for the film's middle, between faces whose own can differ by 2 eV. An insulator that is grown on a sheet may meet it quite differently, and its screening of the sheet's gap isn't included.", "A stack has a gap if r²SCAN gives it over 0.3 eV at its one k-point. The others are averaged in, and the mean is unsound if they are the majority.", "By our own rule, a cell is partly crystallised if its cations' strongest Bragg peak is over half a perfect crystal's. Glassy ones have 0.15 to 0.4 of it, and some lie between.", "The hybrid's gaps of these glasses can miss those of real films by about 2 eV either way. Silica's is 9.9 eV against a measured 8.9 (Afanas'ev and Stesmans, 2000).", "The quick quench leaves defects in some films, such as molecules of water, or silicon with under four anions."], "against_photoemission": "This very pair wasn't compared. In the check's SiO₂ on multilayer WSe₂, the insulator's conduction edge over the channel's valence edge is 0.41 eV below one group's measured value. Nitrogen moves the valence edge, and this design may miss by another amount.", "this_stack": {"electron_barrier_ev": 1.698, "hole_barrier_ev": 3.967, "r2scan_gap_at_one_k_point_ev": 1.71}, "mean_of_all_stacks": {"electron_barrier_ev": 1.997, "hole_barrier_ev": 3.656, "percent_with_a_gap": 100.0}, "partly_crystallised": false, "strongest_bragg_peak_of_the_cations": 0.212, "closest_pair_across_without_hydrogen": {"atoms": "Se–O", "angstrom": 3.04}, "hydrogens_on_no_anion": 0, "quench_ps": 13.8, "structure_from_learned_potential": {"lattice_angstrom": [[11.424, 0.0, 0.0], [-5.712, 9.894, 0.0], [0.0, 0.0, 27.462]], "sites_fractional": [["W", 0.1595, 0.6784, 0.0574], ["Se", 0.8257, 0.3437, 0.9972], ["Se", 0.8246, 0.3424, 0.1177], ["W", 0.3263, 0.0105, 0.0571], ["Se", 0.9925, 0.677, 0.9969], ["Se", 0.9931, 0.6771, 0.118], ["W", 0.1586, 0.1762, 0.057], ["Se", 0.8262, 0.8431, 0.9967], ["Se", 0.8266, 0.8442, 0.1183], ["W", 0.3276, 0.511, 0.0572], ["Se", 0.9924, 0.1763, 0.9963], ["Se", 0.9927, 0.1762, 0.1179], ["W", 0.4931, 0.8437, 0.0573], ["Se", 0.1585, 0.5108, 0.9977], ["Se", 0.159, 0.5082, 0.1163], ["W", 0.4939, 0.3442, 0.0573], ["Se", 0.1589, 0.0094, 0.9968], ["Se", 0.16, 0.0108, 0.1178], ["W", 0.6598, 0.6773, 0.0577], ["Se", 0.327, 0.3448, 0.9971], ["Se", 0.3259, 0.3432, 0.1175], ["W", 0.826, 0.01, 0.0573], ["Se", 0.4935, 0.6772, 0.9968], ["Se", 0.4925, 0.677, 0.118], ["W", 0.6588, 0.1761, 0.0573], ["Se", 0.3262, 0.8436, 0.9966], ["Se", 0.3266, 0.8444, 0.1176], ["W", 0.826, 0.5105, 0.0577], ["Se", 0.4932, 0.1774, 0.9967], ["Se", 0.4925, 0.1769, 0.1178], ["W", 0.9925, 0.8437, 0.0575], ["Se", 0.6606, 0.5112, 0.9974], ["Se", 0.6594, 0.5102, 0.1183], ["W", 0.9905, 0.341, 0.0573], ["Se", 0.6597, 0.0101, 0.9964], ["Se", 0.6593, 0.01, 0.1179], ["Si", 0.5488, 0.1465, 0.712], ["O", 0.0392, 0.1355, 0.492], ["Si", 0.4127, 0.9196, 0.4049], ["N", 0.4116, 0.0175, 0.3595], ["O", 0.1154, 0.7486, 0.7904], ["Si", 0.7416, 0.3924, 0.7828], ["O", 0.0927, 0.4974, 0.8085], ["O", 0.2686, 0.6307, 0.4476], ["O", 0.373, 0.5233, 0.3875], ["O", 0.6494, 0.4453, 0.8093], ["N", 0.9531, 0.9354, 0.7651], ["Si", 0.4165, 0.1788, 0.3512], ["O", 0.7044, 0.8515, 0.3798], ["Si", 0.1867, 0.8986, 0.6428], ["O", 0.5929, 0.8597, 0.5312], ["N", 0.5481, 0.5156, 0.8851], ["O", 0.2986, 0.3352, 0.5158], ["Si", 0.1612, 0.2277, 0.782], ["O", 0.4228, 0.5034, 0.5863], ["Si", 0.0476, 0.5689, 0.2457], ["Sc", 0.7239, 0.2504, 0.518], ["O", 0.8076, 0.7749, 0.6813], ["O", 0.7602, 0.538, 0.4217], ["O", 0.7863, 0.3233, 0.8246], ["Si", 0.1512, 0.9844, 0.3096], ["Si", 0.7279, 0.5927, 0.5344], ["O", 0.0829, 0.9337, 0.6743], ["Si", 0.4571, 0.1534, 0.6048], ["O", 0.9962, 0.5369, 0.8828], ["O", 0.5527, 0.1261, 0.5629], ["Si", 0.9016, 0.279, 0.2601], ["O", 0.95, 0.0777, 0.3334], ["Si", 0.0539, 0.4841, 0.6746], ["O", 0.1286, 0.0879, 0.2734], ["O", 0.578, 0.0023, 0.425], ["O", 0.5907, 0.2712, 0.3727], ["O", 0.2496, 0.8153, 0.6708], ["O", 0.4331, 0.3396, 0.3629], ["O", 0.5621, 0.6108, 0.6664], ["Si", 0.1989, 0.3306, 0.7044], ["O", 0.8938, 0.9542, 0.591], ["O", 0.0157, 0.1734, 0.8082], ["Si", 0.9794, 0.4648, 0.3383], ["N", 0.1473, 0.169, 0.7231], ["O", 0.5319, 0.7026, 0.4541], ["Si", 0.2608, 0.0932, 0.859], ["O", 0.7163, 0.7169, 0.5146], ["O", 0.615, 0.8102, 0.7298], ["Sc", 0.9041, 0.8031, 0.6206], ["O", 0.0397, 0.6521, 0.435], ["O", 0.8098, 0.1459, 0.5161], ["O", 0.4802, 0.8874, 0.7862], ["O", 0.9499, 0.4122, 0.2257], ["O", 0.7753, 0.1099, 0.6146], ["Si", 0.8916, 0.0162, 0.8006], ["O", 0.7329, 0.425, 0.8984], ["O", 0.1014, 0.3791, 0.4748], ["O", 0.3155, 0.1969, 0.9046], ["Si", 0.8819, 0.0933, 0.4782], ["Sc", 0.3287, 0.9206, 0.7843], ["O", 0.3564, 0.0398, 0.8387], ["O", 0.7882, 0.9345, 0.4681], ["Si", 0.402, 0.01, 0.2964], ["O", 0.2661, 0.2173, 0.8196], ["Si", 0.0772, 0.1811, 0.3012], ["O", 0.1956, 0.3115, 0.3313], ["O", 0.8225, 0.6655, 0.8565], ["O", 0.874, 0.3199, 0.3144], ["O", 0.8539, 0.5841, 0.5062], ["N", 0.5602, 0.1975, 0.6529], ["Si", 0.1863, 0.7065, 0.4649], ["O", 0.2433, 0.9305, 0.2806], ["Sc", 0.5697, 0.9466, 0.5851], ["Si", 0.6533, 0.0145, 0.2771], ["Si", 0.6131, 0.9205, 0.3809], ["Si", 0.979, 0.3479, 0.4374], ["Si", 0.0508, 0.5894, 0.7747], ["O", 0.422, 0.2646, 0.5822], ["O", 0.1098, 0.968, 0.8619], ["Si", 0.6148, 0.9412, 0.7545], ["Sc", 0.3496, 0.3718, 0.8774], ["O", 0.3052, 0.0261, 0.6148], ["O", 0.0725, 0.7886, 0.6048], ["Si", 0.0191, 0.0096, 0.7108], ["O", 0.2297, 0.2796, 0.4253], ["Si", 0.4036, 0.6608, 0.4169], ["O", 0.8014, 0.6217, 0.5869], ["O", 0.6556, 0.2857, 0.7411], ["O", 0.62, 0.0492, 0.7136], ["Si", 0.2835, 0.7174, 0.6359], ["O", 0.1273, 0.5842, 0.6246], ["O", 0.023, 0.2458, 0.2597], ["O", 0.4527, 0.1733, 0.2924], ["O", 0.0924, 0.3656, 0.678], ["Si", 0.8854, 0.5503, 0.4516], ["O", 0.3795, 0.8143, 0.5945], ["Si", 0.8474, 0.3925, 0.8776], ["Sc", 0.6636, 0.4793, 0.3622], ["N", 0.9579, 0.6505, 0.2535], ["O", 0.7567, 0.018, 0.7843], ["Sc", 0.7591, 0.2737, 0.6298], ["Si", 0.302, 0.3616, 0.376], ["O", 0.2915, 0.8634, 0.446], ["Sc", 0.9731, 0.8171, 0.8228], ["O", 0.8965, 0.1862, 0.429], ["Si", 0.6898, 0.5203, 0.8631], ["N", 0.8582, 0.9306, 0.8553], ["O", 0.5802, 0.4568, 0.5272], ["O", 0.8268, 0.3821, 0.5669], ["O", 0.6961, 0.8956, 0.2665], ["O", 0.7537, 0.6455, 0.318], ["O", 0.1771, 0.6586, 0.2119], ["Si", 0.9131, 0.6837, 0.3095], ["O", 0.8977, 0.4245, 0.6654], ["Si", 0.0737, 0.4488, 0.8658], ["O", 0.4972, 0.9684, 0.2645], ["O", 0.3991, 0.0619, 0.7338], ["Si", 0.6633, 0.765, 0.6824], ["O", 0.0337, 0.4348, 0.388], ["O", 0.9309, 0.3097, 0.8879], ["N", 0.4409, 0.7951, 0.3793], ["Si", 0.8257, 0.0058, 0.6301], ["O", 0.2438, 0.0959, 0.3527], ["Sc", 0.9889, 0.5984, 0.5703], ["Sc", 0.8334, 0.8838, 0.3289], ["O", 0.8709, 0.3954, 0.4594], ["O", 0.6678, 0.8712, 0.6388], ["O", 0.2319, 0.3847, 0.7616], ["O", 0.1103, 0.5812, 0.7212], ["Si", 0.6533, 0.8039, 0.4912], ["O", 0.1322, 0.6708, 0.5201], ["Si", 0.4279, 0.3885, 0.5527], ["N", 0.2067, 0.4362, 0.8864], ["O", 0.329, 0.3908, 0.6695], ["O", 0.6694, 0.0296, 0.3352], ["O", 0.916, 0.0446, 0.6791], ["O", 0.0988, 0.5504, 0.2999], ["Si", 0.1708, 0.2819, 0.4787], ["N", 1.0, 0.8479, 0.3255], ["O", 0.3515, 0.6322, 0.6572], ["O", 0.8872, 0.5232, 0.7666], ["Si", 0.4141, 0.5354, 0.6436], ["O", 0.7569, 0.1469, 0.2459], ["O", 0.8974, 0.5493, 0.343], ["H", 0.2043, 0.6107, 0.1898], ["H", 0.6988, 0.8719, 0.2329], ["H", 0.9816, 0.724, 0.2283], ["H", 0.6302, 0.2136, 0.3697], ["H", 0.5648, 0.606, 0.8981], ["H", 0.1723, 0.3894, 0.9194], ["H", 0.9152, 0.9805, 0.8845], ["H", 0.7605, 0.8718, 0.8649]]}, "structure_after_r2scan": {"lattice_angstrom": [[11.424, 0.0, 0.0], [-5.712, 9.894, 0.0], [0.0, 0.0, 27.462]], "sites_fractional": [["W", 0.16, 0.6929, 0.0548], ["Se", 0.8265, 0.3579, 0.9945], ["Se", 0.8261, 0.3568, 0.1154], ["W", 0.3273, 0.0255, 0.0544], ["Se", 0.9933, 0.6918, 0.9937], ["Se", 0.994, 0.6913, 0.1161], ["W", 0.1595, 0.1905, 0.0543], ["Se", 0.827, 0.8574, 0.9942], ["Se", 0.8263, 0.8579, 0.1158], ["W", 0.3286, 0.5261, 0.054], ["Se", 0.9929, 0.19, 0.9933], ["Se", 0.9937, 0.1906, 0.1157], ["W", 0.4934, 0.8578, 0.0543], ["Se", 0.1593, 0.526, 0.9944], ["Se", 0.1605, 0.5229, 0.1136], ["W", 0.4951, 0.3578, 0.0543], ["Se", 0.1586, 0.0227, 0.9939], ["Se", 0.161, 0.0254, 0.1156], ["W", 0.6597, 0.6909, 0.0549], ["Se", 0.3282, 0.3593, 0.994], ["Se", 0.3275, 0.3581, 0.1147], ["W", 0.8271, 0.0247, 0.0547], ["Se", 0.4948, 0.6922, 0.9932], ["Se", 0.4932, 0.6917, 0.1155], ["W", 0.6592, 0.1907, 0.0547], ["Se", 0.3266, 0.8584, 0.9934], ["Se", 0.3277, 0.8592, 0.1153], ["W", 0.8276, 0.5254, 0.0551], ["Se", 0.4943, 0.1912, 0.9932], ["Se", 0.4934, 0.1913, 0.1156], ["W", 0.9935, 0.8574, 0.0552], ["Se", 0.6623, 0.5258, 0.9942], ["Se", 0.6601, 0.5242, 0.1158], ["W", 0.9923, 0.3556, 0.0544], ["Se", 0.6605, 0.0249, 0.9937], ["Se", 0.6597, 0.024, 0.1154], ["Si", 0.5477, 0.1399, 0.7116], ["O", 0.0397, 0.1314, 0.4929], ["Si", 0.4128, 0.9147, 0.4066], ["N", 0.4117, 0.0133, 0.3614], ["O", 0.1157, 0.7454, 0.7909], ["Si", 0.7406, 0.3915, 0.7793], ["O", 0.0875, 0.4904, 0.8083], ["O", 0.2683, 0.6262, 0.4491], ["O", 0.3748, 0.52, 0.3893], ["O", 0.6466, 0.4432, 0.8047], ["N", 0.9538, 0.9328, 0.7651], ["Si", 0.4175, 0.1757, 0.3536], ["O", 0.7044, 0.8463, 0.3813], ["Si", 0.1868, 0.8953, 0.6428], ["O", 0.5969, 0.8572, 0.5334], ["N", 0.5414, 0.5122, 0.881], ["O", 0.2989, 0.331, 0.517], ["Si", 0.1628, 0.227, 0.7832], ["O", 0.4231, 0.5009, 0.5871], ["Si", 0.0462, 0.5659, 0.2463], ["Sc", 0.7251, 0.2478, 0.5196], ["O", 0.81, 0.7763, 0.6817], ["O", 0.7611, 0.5328, 0.4232], ["O", 0.7804, 0.3186, 0.8212], ["Si", 0.1522, 0.9821, 0.3118], ["Si", 0.7286, 0.589, 0.5357], ["O", 0.0844, 0.9325, 0.674], ["Si", 0.4555, 0.1467, 0.6035], ["O", 0.986, 0.5289, 0.8807], ["O", 0.5491, 0.122, 0.5604], ["Si", 0.9022, 0.2762, 0.261], ["O", 0.9501, 0.0748, 0.3349], ["Si", 0.0589, 0.4843, 0.6754], ["O", 0.131, 0.0867, 0.2759], ["O", 0.5785, 0.9978, 0.426], ["O", 0.5877, 0.266, 0.3775], ["O", 0.2521, 0.8144, 0.6708], ["O", 0.4331, 0.3361, 0.3641], ["O", 0.566, 0.6106, 0.6659], ["Si", 0.2012, 0.3293, 0.7056], ["O", 0.8933, 0.9516, 0.5909], ["O", 0.0158, 0.1711, 0.8082], ["Si", 0.98, 0.462, 0.3393], ["N", 0.1493, 0.1677, 0.724], ["O", 0.5318, 0.6994, 0.4561], ["Si", 0.2653, 0.0924, 0.8594], ["O", 0.7193, 0.7136, 0.5148], ["O", 0.6135, 0.8067, 0.7302], ["Sc", 0.9059, 0.8022, 0.6212], ["O", 0.0409, 0.6498, 0.4368], ["O", 0.8116, 0.1438, 0.5167], ["O", 0.4796, 0.8842, 0.7869], ["O", 0.9498, 0.4087, 0.2268], ["O", 0.7774, 0.11, 0.6146], ["Si", 0.8932, 0.0134, 0.8013], ["O", 0.7204, 0.416, 0.8946], ["O", 0.1018, 0.3751, 0.4759], ["O", 0.3152, 0.192, 0.906], ["Si", 0.8826, 0.0898, 0.4791], ["Sc", 0.3291, 0.9187, 0.7864], ["O", 0.3664, 0.0465, 0.8383], ["O", 0.7883, 0.9312, 0.4689], ["Si", 0.4032, 0.0072, 0.2982], ["O", 0.2658, 0.2159, 0.8213], ["Si", 0.0775, 0.179, 0.3028], ["O", 0.1958, 0.3094, 0.3331], ["O", 0.8168, 0.6589, 0.8538], ["O", 0.8751, 0.3171, 0.3155], ["O", 0.8534, 0.5781, 0.5079], ["N", 0.5573, 0.1817, 0.6514], ["Si", 0.187, 0.7024, 0.4671], ["O", 0.2445, 0.9289, 0.2829], ["Sc", 0.5714, 0.9474, 0.5863], ["Si", 0.654, 0.0106, 0.2784], ["Si", 0.6134, 0.9157, 0.3821], ["Si", 0.9796, 0.3437, 0.4383], ["Si", 0.0509, 0.5864, 0.7748], ["O", 0.4235, 0.2627, 0.5837], ["O", 0.1166, 0.9628, 0.8603], ["Si", 0.6148, 0.9375, 0.7558], ["Sc", 0.3427, 0.3673, 0.8817], ["O", 0.3022, 0.0209, 0.6127], ["O", 0.0718, 0.783, 0.6055], ["Si", 0.0208, 0.0087, 0.7113], ["O", 0.2307, 0.2758, 0.4267], ["Si", 0.4039, 0.6571, 0.4187], ["O", 0.801, 0.6182, 0.5883], ["O", 0.6596, 0.2865, 0.7359], ["O", 0.6218, 0.046, 0.7147], ["Si", 0.2868, 0.7165, 0.6362], ["O", 0.1317, 0.5825, 0.625], ["O", 0.0239, 0.2432, 0.2612], ["O", 0.4556, 0.1712, 0.295], ["O", 0.0948, 0.364, 0.6783], ["Si", 0.887, 0.5465, 0.4534], ["O", 0.3814, 0.8129, 0.5945], ["Si", 0.8369, 0.3855, 0.875], ["Sc", 0.6651, 0.4771, 0.3636], ["N", 0.9553, 0.6459, 0.2554], ["O", 0.7562, 0.012, 0.7856], ["Sc", 0.7619, 0.2726, 0.6332], ["Si", 0.3027, 0.3586, 0.3776], ["O", 0.2941, 0.8595, 0.4486], ["Sc", 0.9726, 0.8124, 0.8234], ["O", 0.8978, 0.1822, 0.4297], ["Si", 0.682, 0.5146, 0.8595], ["N", 0.8638, 0.9282, 0.856], ["O", 0.5803, 0.454, 0.528], ["O", 0.8267, 0.3773, 0.5691], ["O", 0.6955, 0.8911, 0.2675], ["O", 0.7548, 0.6435, 0.3207], ["O", 0.1746, 0.6573, 0.2126], ["Si", 0.9138, 0.6808, 0.3113], ["O", 0.9037, 0.4294, 0.6649], ["Si", 0.0623, 0.4383, 0.8654], ["O", 0.4975, 0.965, 0.2666], ["O", 0.3992, 0.0574, 0.7341], ["Si", 0.6646, 0.7643, 0.6829], ["O", 0.0339, 0.4319, 0.3891], ["O", 0.9171, 0.3004, 0.8865], ["N", 0.4411, 0.7906, 0.3809], ["Si", 0.8276, 0.0054, 0.6303], ["O", 0.2451, 0.0926, 0.3552], ["Sc", 0.9877, 0.5911, 0.5727], ["Sc", 0.8331, 0.881, 0.3298], ["O", 0.8722, 0.3916, 0.4608], ["O", 0.6695, 0.8717, 0.6396], ["O", 0.2329, 0.3838, 0.7625], ["O", 0.1158, 0.5815, 0.7218], ["Si", 0.6548, 0.8009, 0.4928], ["O", 0.1313, 0.6641, 0.522], ["Si", 0.4284, 0.3858, 0.554], ["N", 0.1917, 0.4215, 0.8869], ["O", 0.3318, 0.3903, 0.6708], ["O", 0.6709, 0.0248, 0.3365], ["O", 0.9193, 0.0451, 0.6789], ["O", 0.0983, 0.5486, 0.3008], ["Si", 0.1712, 0.2781, 0.48], ["N", 0.0003, 0.8453, 0.3271], ["O", 0.3554, 0.6325, 0.658], ["O", 0.8882, 0.522, 0.7644], ["Si", 0.4166, 0.5343, 0.6445], ["O", 0.7575, 0.1435, 0.2477], ["O", 0.8974, 0.5458, 0.3448], ["H", 0.2007, 0.6114, 0.1892], ["H", 0.6886, 0.8582, 0.2346], ["H", 0.9687, 0.7122, 0.2284], ["H", 0.6277, 0.2087, 0.376], ["H", 0.5577, 0.6062, 0.8887], ["H", 0.1468, 0.3623, 0.9171], ["H", 0.9218, 0.9804, 0.8847], ["H", 0.7666, 0.8701, 0.8666]]}, "definitions": "The barrier for holes is the channel's valence edge less the insulator's, and that for electrons is the insulator's conduction edge less the channel's. By our own rule, the glass's valence edge passes over one filled level for every 20 anions, which in oxides usually puts it 0.2 to 0.7 eV under the highest, and with nitrogen can put it further. Its conduction edge passes over up to as many empty levels that are spread over fewer than ten atoms.", "run_times": ["r²SCAN and HSE06 on the channel in our DFT code, 2 runs (3 to 12 atoms): 24 to 45 s each on 16 vCPUs (AMD EPYC, Intel Xeon).", "melt, quench and vibrations of the glass with PET-MAD, 6 runs (115 atoms): 2,435 to 3,350 s each on 4 vCPUs (AMD EPYC).", "r²SCAN relaxation of the glass in our DFT code, 6 runs (115 atoms): 192 to 335 s each on 16 vCPUs (AMD EPYC, Intel Xeon).", "levels of the glass in our DFT code, once with HSE06 and twice with dielectric-dependent PBE0, 6 runs (115 atoms): 290 to 438 s each on 16 vCPUs (AMD EPYC, Intel Xeon).", "melt and quench of the film with PET-MAD, 16 runs (152 atoms): 2,594 to 3,321 s each on 4 vCPUs (AMD EPYC).", "relaxation of the sheet on the film with PET-MAD and D3, 16 runs (188 atoms): 354 to 867 s each on 4 vCPUs (AMD EPYC, Intel Xeon).", "r²SCAN+rVV10 relaxation of the stack in our DFT code, 16 runs (188 atoms): 85 to 270 s each on 16 vCPUs (AMD EPYC, Intel Xeon)."]}